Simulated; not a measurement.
{"formula": "Sr2CaP2", "space_group": "Cmc2_1", "property": "electric field gradients and quadrupole couplings", "method": {"name": "r²SCAN+rVV10", "program": "dft", "known_error": "In our tests on 74 crystals, 83 quadrupole couplings of various elements lay typically 10% from the measured ones, and within 25% four times in five, though small ones can be far off."}, "notes": ["The gradients are for atoms at rest. Vzz is the tensor's principal value of largest size. A coupling is the size of eQVzz/h, for the isotope's tabulated quadrupole moment Q (Stone, IAEA, INDC(NDS)-0833, 2021). A site's number counts its element's sites in the structure's order.", "The remaining notes are on the crystal's structure and ground state.", "The gap in r²SCAN+rVV10 is typically 20 to 30% too narrow, by our tests."], "values": {"sites": {"Sr1": {"Vzz_1e21_V_per_m2": 5.44, "asymmetry": 0.23, "isotope": "87Sr", "quadrupole_coupling_size_MHz": 40.1, "highest_NQR_line_MHz": 6.66}, "Sr2": {"Vzz_1e21_V_per_m2": 6.25, "asymmetry": 0.29, "isotope": "87Sr", "quadrupole_coupling_size_MHz": 46.1, "highest_NQR_line_MHz": 7.63}, "Ca": {"Vzz_1e21_V_per_m2": 1.59, "asymmetry": 0.06, "Vzz_axis": "at 86° to its shortest bond (to P)", "isotope": "43Ca", "quadrupole_coupling_size_MHz": 1.57, "highest_NQR_line_MHz": 0.336}, "P1": {"Vzz_1e21_V_per_m2": -2.6, "asymmetry": 0.7}, "P2": {"Vzz_1e21_V_per_m2": -1.96, "asymmetry": 0.07}}}, "structure": {"cell": {"a": 4.49, "b": 17.116, "c": 7.728}, "sites": [["Sr", "4a", 0, 0.0436, 0], ["Sr", "4a", 0, 0.2034, 0.3419], ["Ca", "4a", 0, 0.4033, 0.1477], ["P", "4a", 0, 0.1792, 0.7453], ["P", "4a", 0, 0.4407, 0.7902]], "relaxed_in": "r²SCAN+rVV10", "starting_structure": "a calculated one, made by putting other elements into a structure from the Materials Project or the Crystallography Open Database and relaxing it with the learned potential PET-OMat"}, "ground_state": {"method": "r²SCAN+rVV10", "program": "dft", "energy_above_hull_meV_per_atom": 23, "magnetic_order": "none"}, "notes_on_the_results": {"notes": ["Among the atoms of Ca, Vzz lies along 2 different directions."]}, "run_times": {"this_property": ["r²SCAN+rVV10 single point with electric field gradients (10 atoms, 160 k-points): 31 s on 4 vCPUs (AMD EPYC)."]}}